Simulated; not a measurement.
{"formula": "LiSiB6", "space_group": "Cmce", "property": "relaxed structure and formation energy", "method": {"name": "r²SCAN", "program": "dft", "known_error": "On alloys and other crystals with few anions or none in our tests, it missed measured formation enthalpies by 0.05 eV per atom and volumes by 1.5% on average. Its competing phases and elements may have used one too. Put on one zero, their energies agreed within 0.13 meV per atom in nine of ten, but about one magnetic run in fifty ended in another state."}, "notes": ["A learned potential took the relaxation's first steps, and DFT finished it. No distortion of lower symmetry was looked for, except any that an order of spins or orbitals brings, so the crystal may be unstable against one.", "The hull is built from a list of measured and predicted phases of these elements, in the same method. Most of those were relaxed by a learned potential and then loosely by DFT, which in a few left the potential's cell as it was.", "A label such as B1 counts that element's sites, in the structure's order.", "The formation energy is relative to bcc Li, diamond Si and α-rhombohedral B.", "Our list of phases has no other structure of this formula, so none was compared.", "The gap in r²SCAN is typically 20 to 30% too narrow, by our tests."], "values": {"formation_energy_eV_per_atom": -0.225, "energy_above_hull_meV_per_atom": 0, "cohesive_energy_eV_per_atom": 5.65, "band_gap_eV": 1.87, "gap_is_direct": false, "least_direct_gap_eV": 2.42, "density_g_per_cm3": 2.35, "volume_Å3_per_atom": 8.81, "magnetic_order": "none", "dimensions_of_bonding": 3, "is_polar": false, "nearest_neighbours_Å": {"B–B": 1.76, "Si–B": 2.02, "Li–B": 2.29}, "neighbours": {"Li": "9 B at 2.29 to 2.64 Å and 2 Si at 2.36 and 2.55 Å", "Si": "4 B (2 at 2.02, 1 at 2.06 and 1 at 2.07 Å) and 2 Li at 2.36 and 2.55 Å [SiB₄ tetrahedron, angles 101 to 125°]", "B1": "5 B (2 at 1.76, 2 at 1.82 and 1 at 1.83 Å), 1 Si at 2.06 Å and 1 Li at 2.48 Å", "B2": "5 B (2 at 1.80, 2 at 1.82 and 1 at 1.83 Å), 1 Si at 2.07 Å and 2 Li at 2.40 and 2.64 Å", "B3": "6 B at 1.78 to 1.94 Å and 2 Li at 2.29 and 2.55 Å", "B4": "5 B at 1.76 to 1.82 Å, 1 Si at 2.02 Å and 1 Li at 2.51 Å"}, "shortest_distances_of_other_pairs_Å": {"Li–Li": 3.4, "Si–Si": 3.75}, "lowest_mixture_of_other_formulas": [{"formula": "LiB3", "space_group": "P4/mbm", "share_of_atoms": 0.5, "formation_energy_eV_per_atom": -0.275, "structure_is_from": "the Materials Project"}, {"formula": "SiB3", "space_group": "Imma", "share_of_atoms": 0.5, "formation_energy_eV_per_atom": -0.043, "structure_is_from": "the Materials Project"}], "energy_above_that_mixture_meV_per_atom": -66}, "structure": {"cell": {"a": 6.102, "b": 10.983, "c": 8.411}, "sites": [["Li", "8f", 0, 0.1738, 0.1603], ["Si", "8f", 0, 0.1658, 0.8798], ["B", "8f", 0, 0.1007, 0.6506], ["B", "8f", 0, 0.152, 0.4439], ["B", "16g", 0.1591, 0.0393, 0.3344], ["B", "16g", 0.2344, 0.0793, 0.5315]], "relaxed_in": "r²SCAN", "before_relaxation": {"source": "a calculated one from the Materials Project", "space_group": "Cmce", "cell": {"a": 6.101, "b": 10.975, "c": 8.414}, "sites": [["Li", "8f", 0, 0.1745, 0.1599], ["Si", "8f", 0, 0.1656, 0.8797], ["B", "8f", 0, 0.1006, 0.6507], ["B", "8f", 0, 0.1521, 0.4439], ["B", "16g", 0.1592, 0.0394, 0.3344], ["B", "16g", 0.2346, 0.0794, 0.5316]]}}, "notes_on_the_results": {"notes": ["The relaxed crystal is itself among the listed phases, one from the Materials Project, and the Materials Project or the COD lists a sample in its space group.", "No moments survive from a start with parallel spins.", "The band gap is indirect, from a point near k = (0.03, 0.25, 0.04) to a point near k = (0.17, 1, 0). The least direct gap lies at a point near k = (0.13, 1, 0). Here k is in the reciprocal axes of the conventional cell."]}, "run_times": {"relaxation_and_ground_state": ["The learned potential PET-MAD, first guess at the structure, which DFT may not use (32 atoms): 11 s on 4 vCPUs (Intel Xeon).", "r²SCAN single point (32 atoms, 45 k-points, spin-polarised): 14 s on 4 vCPUs (AMD EPYC).", "r²SCAN single point (32 atoms, 144 k-points): 8 s on 16 vCPUs (AMD EPYC).", "r²SCAN relaxation (32 atoms, 45 k-points, 5 steps): 8 s on 16 vCPUs (AMD EPYC).", "r²SCAN single point with band energies, 2 runs (32 atoms, 45 k-points): 7 s (bands at 19 k-points) and 8 s (bands at 46 k-points) on 16 vCPUs (AMD EPYC).", "r²SCAN single point with band energies, 2 runs (32 atoms, 45 k-points, bands at 6 k-points): 8 to 10 s each on 4 vCPUs (AMD EPYC).", "Together these used 11 vCPU-minutes."]}}